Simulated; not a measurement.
{"step": "Ru(EtCp)* + H* → Ru* + EtCpH*", "abbreviations": {"EtCpH": "1-ethylcyclopentadiene, C7H10", "EtCp": "ethylcyclopentadienyl, C7H9"}, "face": "Ru(10-15)", "about": "Part of a network of reactions for the thermal atomic layer deposition of Ru on itself. The slab was cut from the crystal at rev-vdW-DF2's lattice (a = 2.711, c = 4.276 Å), and is 7.2 Å thick, with its lowest 50% of atoms held. It has narrow (0001) terraces, between steps of both close-packed sorts. In rev-vdW-DF2's tests of this slab with Cl, CO and an adatom, a finer k-mesh than the energies' moved an energy of adsorption by up to 0.01 eV (0.6%), a wider cell (where the site was the same) by 0.01 eV (0.6%), and more held layers by 0.13 eV (7.0%), where the percentages are of those energies' mean size.", "method": "Plane-wave PAW DFT in our DFT code. rev-vdW-DF2 made the structures and vibrations, from starts that learned potentials proposed, and r²SCAN+rVV10, optB88-vdW and RPBE are single points on those structures. optB88-vdW is close kin to rev-vdW-DF2, so their agreement shows little, and RPBE has no dispersion, so it binds large fragments too weakly. A star marks what is adsorbed. Each fragment is alone in its cell on a clean face, where a film that grows is crowded and rough. Energies are electronic, with no zero-point energy unless they say so. The slab is Ru80, with its lowest 40 atoms held, in a cell of 1.35 nm² by 25 Å, with a dipole correction. Its k-mesh is 2×2 shifted for structures and 3×3 for energies, which are extrapolated from a Gaussian smearing of 0.2 eV. Each energy had a search for lower electronic states. rev-vdW-DF2's also tested for a magnet, and the other methods have spin only where it found one. Wavenumbers are with the slab held still, so by the reduced mass the stretch of a bond to one of its atoms is too low, by up to about half where that atom is much the lighter. Reactants and products are each at their lowest found, and apart, from runs that aren't among those timed here. Atoms count as bonded within 1.22 times the sum of their covalent radii plus 0.1 Å, and hollows of different stacking aren't told apart.", "search": "The learned potential PET-MAD began 64 scans, and refined the lowest, which it also tried at 24 other places. Another learned potential climbed from 32 copies of the lowest tops. DFT tried 1 of the lowest paths, and a lower one may exist. Moves between sites and conformers are taken to be faster than the step. One calculator jumped between all these structures, which is the likely cause of any warning on its trajectory's energy.", "known_errors": ["Against 15 barriers of small molecules on Ru, Rh, Ir and NiAl, derived from measurements (three are those of functionals that match molecular beams, one of them RPBE), the mean absolute error was 0.41 eV (46% of the mean size) in rev-vdW-DF2, 0.50 (55%) in r²SCAN+rVV10, 0.35 (39%) in optB88-vdW and 0.16 (18%) in RPBE. On average rev-vdW-DF2 put the 7 from the gas 0.56 eV (77%) too low, the 5 splittings on the surface 0.29 eV (31%) too low and the 3 recombinations 0.28 eV (22%) too high. In rev-vdW-DF2, 29 differences between them of over 0.2 eV (0.87 on average) were 58% off, and 86% had the right sign. So rev-vdW-DF2 missed our pass mark (0.2 eV and 25%, with differences under 50% off and 85% right in sign). RPBE met it. Trends between faces are barely tested. No measured case had a halogen, a precursor or a large ligand, or was on Mo or a silicide.", "In all 26 whole reactions that were checked against tabulated enthalpies (of metal halides, carbonyls and RuO₄), all four methods put the way from the gaseous precursor to the film too far uphill, by a mean 1.6 to 1.9 eV a molecule (47% to 57% of the mean size). Their spread doesn't show this error, and how it's shared among the steps is unknown.", "A random 162 steps were searched again on PET-MAD alone, about three times as hard and from another seed. In rev-vdW-DF2 its top was over 0.1 eV lower (about 14% of a typical barrier) in 24, and that much higher in 11. Only 10 of the lower ones were converged saddles that lead to the products, and those were at most 0.5 eV lower.", "As a test of the program alone, VASP made r²SCAN+rVV10 single points on the same structures for 1099 steps of smaller fragments without spin. Its barriers differed from our DFT code's by a mean 0.004 eV (0.6% of their mean size), and by at most 0.03."], "outcome": "The top is a saddle that was converged on DFT's forces, with a negative curvature along its mode. DFT relaxations from its two sides gave the structures before and after it. Those could stop at 0.05 eV/Å, so either may be a shelf and no true minimum. It's the highest point of a path of several stages, not all of which DFT followed.", "top_above_the_reactants_eV": {"rev-vdW-DF2": 1.82, "r²SCAN+rVV10": 2.06, "optB88-vdW": 1.79, "RPBE": 1.79, "range": "0.27 eV, 14% of their mean size (0.27 eV without RPBE)"}, "reaction_energy_eV": {"rev-vdW-DF2": 0.8, "r²SCAN+rVV10": 0.91, "optB88-vdW": 0.71, "RPBE": 0.68, "range": "0.23 eV, 30% of their mean size (0.20 eV without RPBE)", "signs": "agree"}, "rates": {"about": "By transition-state theory, at kT/h over the highest in free energy of the top and the two sides, with no tunnelling, diffusion or count of equivalent paths. Where two fragments meet, a constant is per site, and is to be multiplied by both coverages. The adsorbate's atoms vibrate harmonically on a rigid slab, with imaginary modes and those under 50 cm⁻¹ raised to that, which understates the entropy of what is loosely bound.", "°C": [200, 300, 400], "forward": {"rev-vdW-DF2_zero_point_change_to_the_top_eV": -0.11, "rev-vdW-DF2_prefactor_over_the_top_at_300_°C_per_s": "3.1e+13", "log10_rate_constant_per_s": {"rev-vdW-DF2": [-4.9, -1.6, 0.7], "r²SCAN+rVV10": [-7.4, -3.7, -1.1], "optB88-vdW": [-4.5, -1.3, 1.0], "RPBE": [-4.5, -1.3, 1.0], "range": [2.9, 2.4, 2.1], "range_without_RPBE": [2.9, 2.4, 2.1]}}, "backward": {"rev-vdW-DF2_zero_point_change_to_the_top_eV": -0.24, "rev-vdW-DF2_prefactor_over_the_top_at_300_°C_per_s": "1.9e+13", "log10_rate_constant_per_s": {"rev-vdW-DF2": [4.7, 6.3, 7.5], "r²SCAN+rVV10": [3.4, 5.2, 6.5], "optB88-vdW": [4.2, 5.9, 7.1], "RPBE": [3.9, 5.6, 6.9], "range": [1.3, 1.1, 1.0], "range_without_RPBE": [1.3, 1.1, 1.0]}}}, "in_rev-vdW-DF2": {"apart": {"Ru(EtCp)*": "Ru to 5 Ru; C to 1 Ru (×4)", "H*": "H to 2 Ru", "Ru*": "Ru to 5 Ru", "EtCpH*": "H to 1 Ru; C to 1 Ru (×4)"}, "along_the_path": {"before": {"eV_against_the_top_on_the_structures_mesh": -1.73, "parting_Ru1–C10_Å": 2.11, "forming_C10–H18_Å": 5.05, "bonded": "Ru to 5 Ru; C to 1 Ru (×4); H to 3 Ru"}, "top": {"eV_against_the_top_on_the_structures_mesh": 0.0, "parting_Ru1–C10_Å": 3.12, "forming_C10–H18_Å": 1.57, "bonded": "Ru to 5 Ru; C to 2 Ru; C to 1 Ru; H to 1 Ru"}, "after": {"eV_against_the_top_on_the_structures_mesh": -0.78, "parting_Ru1–C10_Å": 3.04, "forming_C10–H18_Å": 1.1, "bonded": "Ru to 5 Ru; C to 2 Ru; C to 1 Ru"}}, "at_the_top": {"bonds_to_the_slab_Å": {"Ru1–Ru(s)": [2.46, 2.58, 2.61, 2.64, 2.7], "C12–Ru(s)": [2.21, 2.52], "C14–Ru(s)": [2.19], "H18–Ru(s)": [2.0]}, "own_bonds_Å": {"C2–C6": 1.52, "Ru1–C9": 2.36, "C6–C9": 1.5, "C9–C10": 1.46, "C10–C12": 1.48, "C12–C14": 1.47, "Ru1–C16": 2.16, "C9–C16": 1.44, "C14–C16": 1.47}, "bader_charge_e": -0.29, "bader_charges_e": {"Ru1": 0.13, "C2": 0.02, "C6": 0.05, "C9": -0.09, "C10": -0.05, "C12": -0.19, "C14": -0.13, "C16": -0.14}, "work_function_eV": {"clean": 4.87, "with_it": 4.24}, "d_band_centre_of_the_bonded_atoms_when_clean_eV": -1.44, "largest_move_of_a_slab_atom_Å": 0.08, "wavenumbers_cm-1": "1137i 56 88 90 106 129 143 161 178 202 233 260 318 356 414 480 527 596 672 695 721 739 754 771 831 854 914 937 963 994 1038 1042 1071 1132 1158 1229 1234 1250 1281 1327 1358 1376 1404 1439 1443 2702 2822 2894 2909 2981 3010 3053 3053 3069", "structure_Å": "Ru1 0.00 0.00 0.58; C2 -2.05 -0.15 3.38; H3 -1.36 0.24 4.15; H4 -3.06 -0.16 3.82; H5 -2.06 0.56 2.54; C6 -1.64 -1.54 2.91; H7 -2.40 -1.93 2.20; H8 -1.65 -2.24 3.77; C9 -0.29 -1.63 2.26; C10 0.24 -2.89 1.75; H11 -0.19 -3.83 2.08; C12 1.71 -2.75 1.64; H13 2.35 -3.60 2.00; C14 2.05 -1.39 2.04; H15 3.02 -1.14 2.48; C16 0.82 -0.71 2.45; H17 0.80 0.13 3.15; H18 -0.29 -3.17 0.31; Ru(s) -0.19 1.51 -1.50; Ru(s) 0.12 -1.28 -1.52; Ru(s) -2.28 -0.15 -0.69; Ru(s) 1.99 1.68 -0.12; Ru(s) 2.33 -1.04 -0.10; Ru(s) 2.68 -3.70 -0.11; Ru(s) -1.98 -2.87 -0.72"}}, "notes_on_the_results": {"doubts": ["Ru(EtCp)* has a ring that lies on the slab, and holds its Ru by only one carbon, so it's well on the way to splitting."]}, "run_times": ["a search for a fragment's poses with the learned potential PET-MAD (97 atoms): 764 s on 16 vCPUs (AMD EPYC).", "a search for a step's saddles with the learned potential PET-MAD (98 atoms): 6,179 s on 16 vCPUs (Intel Xeon).", "rev-vdW-DF2 search for a saddle and its ends in our DFT code, with the learned potential PET-MAD choosing the steps (98 atoms): 1,409 s on 16 vCPUs (AMD EPYC).", "rev-vdW-DF2 relaxation of a slab in our DFT code (80 atoms): 45 s on 16 vCPUs (AMD EPYC).", "rev-vdW-DF2 single point on a slab in our DFT code, with a search for lower electronic states, 3 runs (80 to 98 atoms): 31 to 1,654 s each on 16 vCPUs (AMD EPYC, Intel Xeon).", "r²SCAN+rVV10 single point on a slab in our DFT code, with a search for lower electronic states, 2 runs (80 to 98 atoms): 170 to 683 s each on 16 vCPUs (AMD EPYC, Intel Xeon).", "optB88-vdW single point on a slab in our DFT code, with a search for lower electronic states, 2 runs (80 to 98 atoms): 45 to 103 s each on 16 vCPUs (AMD EPYC, Intel Xeon).", "RPBE single point on a slab in our DFT code, with a search for lower electronic states, 2 runs (80 to 98 atoms): 39 to 46 s each on 16 vCPUs (AMD EPYC).", "searches for saddles and their ends with a learned potential, and not DFT (98 atoms): 32 s on one shared H100.", "rev-vdW-DF2 force constants of an adsorbate by finite differences in our DFT code, 3 runs (98 atoms): 949 to 2,770 s each on 16 vCPUs (AMD EPYC, Intel Xeon)."]}